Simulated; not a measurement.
{"material": "amorphous Ta₀.₉Pr₀.₁O₂.₄ on GaN", "family": "amorphous insulators on GaN and silicon carbide", "design": {"channel": "GaN", "host": "Ta", "guest": "Pr", "share": 0.1, "nitrogen": 0}, "what": "one cell of amorphous Ta₀.₉Pr₀.₁O₂.₄", "formula": "Pr3Ta27O72", "method": "Quenched from the melt with the learned potential PET-MAD, which also gave the vibrations, and relaxed with its cell in r²SCAN (our DFT code). The gap with vibrations is from one snapshot, so its difference from the gap at rest is noisy. A gap is at Γ. It passes over one filled level for every 20 anions, and up to as many empty ones that are spread over fewer than ten atoms. The optical permittivity is from r²SCAN in VASP.", "check_against_measurements": {"summary": "Barriers for holes were compared with 18 photoemission values from three groups, mostly of simple oxides on GaN. A change of insulator within one group's values was 0.63 eV off, against 1.03 eV for predicting no change, but among the metal oxides alone it was hardly better than predicting no change. Barriers for electrons failed the same check (1.6 eV off, no better than no change), and oxynitrides, the interface's own dipole and the other properties are unchecked.", "properties": {"barrier for holes": {"bar": "missed, with an error in a change of 0.63 eV, where 0.5 was allowed and predicting no change gives 1.03", "least_change_taken_as_resolved": "0.65 eV"}}, "failed": {"barrier for electrons": "an error in a change of 1.63 eV, against a bar of 0.50 and 1.60 for predicting no change"}}, "known_limit": "Against 12 measured cases on GaN and SiC, ten of this method's conduction edges were within about 0.8 eV, as often high as low. MgO's was about 3 eV too low, and that of an oxide of Al and Ti 1.5 eV too high. So a change in the barrier for electrons between insulators was no better than predicting none. Where our DFT code holds a lanthanide's 4f shell in the core, it uses pslibrary's PAW files with an added f projector. That projector was set by agreement with VASP, so a repeat in VASP isn't wholly independent.", "caveats": ["The learned potential treated Pr as La. DFT has Pr with its 4f shell in the core, so the edges leave out any 4f levels.", "By our own rule, a cell is partly crystallised if its cations' strongest Bragg peak is over half a perfect crystal's. Glassy ones have 0.15 to 0.4 of it, and some lie between.", "The hybrid's gaps of these glasses can miss those of real films by about 2 eV either way. Silica's is 9.9 eV against a measured 8.9 (Afanas'ev and Stesmans, 2000), and MgO's barriers on GaN are 2.3 eV for holes and 0.1 for electrons, against a measured 1.2 and 2.8 (Supardan and colleagues, 2019)."], "quench_ps": 13.8, "partly_crystallised": false, "density_g_cm3": 7.047, "optical_permittivity_zz": 3.975, "gap_ev": {"r2scan": 4.019, "hse06": 5.1, "dielectric_dependent_pbe0": 5.884, "dielectric_dependent_pbe0_with_vibrations": 5.598}, "cations": {"Pr": {"anions_around": 7.667, "median_bond_angstrom": 2.526}, "Ta": {"anions_around": 5.704, "median_bond_angstrom": 1.963}}, "largest_force_left_ev_angstrom": 0.042, "structure_from_learned_potential": {"lattice_angstrom": [[11.542, 0.0, 0.0], [0.0, 11.542, 0.0], [0.0, 0.0, 11.542]], "sites_fractional": [["O", 0.8384, 0.6562, 0.7351], ["O", 0.4375, 0.7132, 0.9032], ["O", 0.084, 0.0726, 0.2662], ["O", 0.9425, 0.7768, 0.3034], ["Ta", 0.2954, 0.8345, 0.4076], ["Ta", 0.4164, 0.1912, 0.7911], ["O", 0.2429, 0.8221, 0.7701], ["Ta", 0.1369, 0.4407, 0.8686], ["O", 0.7344, 0.023, 0.0749], ["O", 0.3549, 0.2368, 0.4729], ["Ta", 0.5749, 0.79, 0.2456], ["O", 0.281, 0.1099, 0.8425], ["O", 0.2134, 0.4357, 0.557], ["O", 0.697, 0.1843, 0.2703], ["O", 0.0673, 0.6941, 0.8698], ["Ta", 0.3614, 0.3816, 0.5448], ["Ta", 0.9239, 0.7538, 0.8329], ["Ta", 0.9038, 0.6417, 0.3963], ["O", 0.7021, 0.0815, 0.6812], ["Ta", 0.5709, 0.974, 0.7005], ["O", 0.8802, 0.8956, 0.8998], ["O", 0.9979, 0.824, 0.6922], ["O", 0.0332, 0.3003, 0.9183], ["Pr", 0.1784, 0.6654, 0.6318], ["O", 0.0301, 0.3042, 0.4016], ["O", 0.064, 0.6834, 0.127], ["O", 0.5343, 0.0887, 0.8316], ["O", 0.9813, 0.9559, 0.4225], ["O", 0.5955, 0.2083, 0.4834], ["O", 0.9648, 0.9346, 0.1269], ["O", 0.3768, 0.9363, 0.9375], ["O", 0.5555, 0.7218, 0.0896], ["O", 0.5282, 0.9277, 0.1232], ["Ta", 0.8387, 0.1726, 0.7047], ["O", 0.817, 0.2746, 0.5689], ["O", 0.4411, 0.0908, 0.6497], ["O", 0.7077, 0.4133, 0.3829], ["O", 0.1132, 0.1024, 0.5235], ["O", 0.8742, 0.4328, 0.0354], ["O", 0.8179, 0.315, 0.7971], ["O", 0.6732, 0.9168, 0.2866], ["Ta", 0.177, 0.672, 0.01], ["Ta", 0.4512, 0.0948, 0.4702], ["Pr", 0.7661, 0.9523, 0.4755], ["O", 0.0422, 0.6047, 0.4639], ["O", 0.0625, 0.4939, 0.7406], ["O", 0.4623, 0.4594, 0.4424], ["Ta", 0.507, 0.8489, 0.9749], ["O", 0.5513, 0.5023, 0.9932], ["Ta", 0.4561, 0.56, 0.1154], ["Ta", 0.2222, 0.9373, 0.874], ["O", 0.3878, 0.4127, 0.109], ["O", 0.6116, 0.6344, 0.7285], ["O", 0.2227, 0.3089, 0.8154], ["O", 0.6078, 0.8838, 0.8581], ["O", 0.5215, 0.183, 0.1116], ["O", 0.681, 0.6746, 0.3005], ["O", 0.6904, 0.8406, 0.642], ["Ta", 0.5362, 0.3406, 0.0453], ["Ta", 0.1109, 0.1763, 0.8282], ["O", 0.0793, 0.51, 0.0159], ["O", 0.4585, 0.2946, 0.9113], ["O", 0.5763, 0.4516, 0.2048], ["Pr", 0.9926, 0.4107, 0.5651], ["O", 0.6925, 0.2959, 0.0056], ["O", 0.4973, 0.0743, 0.3157], ["O", 0.0117, 0.2199, 0.7036], ["O", 0.2457, 0.5582, 0.8903], ["Ta", 0.883, 0.0227, 0.0136], ["O", 0.1598, 0.8513, 0.5249], ["O", 0.3127, 0.6472, 0.0962], ["O", 0.8309, 0.5523, 0.5213], ["O", 0.8244, 0.7622, 0.4892], ["O", 0.8919, 0.5583, 0.2494], ["O", 0.088, 0.0545, 0.9393], ["O", 0.3654, 0.5878, 0.6765], ["Ta", 0.4643, 0.691, 0.7436], ["O", 0.4716, 0.6275, 0.2722], ["O", 0.5673, 0.9817, 0.5256], ["Ta", 0.5875, 0.5326, 0.3574], ["O", 0.9049, 0.1785, 0.0713], ["Ta", 0.0227, 0.1453, 0.3971], ["O", 0.3075, 0.6952, 0.4761], ["O", 0.9069, 0.0342, 0.6236], ["O", 0.444, 0.8348, 0.3311], ["O", 0.4614, 0.8417, 0.6817], ["O", 0.331, 0.9859, 0.4664], ["Ta", 0.6088, 0.0727, 0.1896], ["Ta", 0.728, 0.6788, 0.6079], ["Ta", 0.0376, 0.9039, 0.2703], ["Ta", 0.8493, 0.2897, 0.9602], ["O", 0.8654, 0.1218, 0.8684], ["Ta", 0.729, 0.2578, 0.4191], ["O", 0.8668, 0.6723, 0.9855], ["O", 0.1824, 0.8379, 0.9989], ["O", 0.8564, 0.1386, 0.4017], ["O", 0.1883, 0.8417, 0.281], ["O", 0.4244, 0.3207, 0.6828], ["Ta", 0.9362, 0.5746, 0.0908], ["O", 0.1294, 0.0191, 0.7334], ["Ta", 0.0558, 0.9564, 0.6002], ["O", 0.6147, 0.6195, 0.5027]]}, "structure_after_r2scan": {"lattice_angstrom": [[11.57, 0.519, 0.158], [0.519, 11.478, 0.012], [0.158, 0.012, 11.489]], "sites_fractional": [["O", 0.8174, 0.6643, 0.7513], ["O", 0.4468, 0.7182, 0.8792], ["O", 0.0962, 0.054, 0.2716], ["O", 0.9638, 0.7625, 0.3081], ["Ta", 0.3159, 0.8593, 0.4343], ["Ta", 0.3798, 0.1961, 0.7858], ["O", 0.2566, 0.7964, 0.7671], ["Ta", 0.1264, 0.4236, 0.861], ["O", 0.7561, 0.0223, 0.0792], ["O", 0.3693, 0.2726, 0.4775], ["Ta", 0.5712, 0.7959, 0.2334], ["O", 0.2581, 0.0882, 0.8223], ["O", 0.2073, 0.4498, 0.5689], ["O", 0.6926, 0.19, 0.26], ["O", 0.0638, 0.6867, 0.8659], ["Ta", 0.366, 0.4189, 0.5641], ["Ta", 0.9132, 0.7501, 0.8423], ["Ta", 0.9098, 0.638, 0.4011], ["O", 0.6923, 0.1068, 0.7056], ["Ta", 0.5663, 0.9907, 0.7051], ["O", 0.8872, 0.9013, 0.8989], ["O", 0.9863, 0.8024, 0.6853], ["O", 0.0297, 0.2938, 0.9177], ["Pr", 0.1554, 0.6495, 0.6553], ["O", 0.0328, 0.289, 0.4027], ["O", 0.067, 0.667, 0.1238], ["O", 0.5025, 0.0948, 0.8391], ["O", 0.9849, 0.9413, 0.4242], ["O", 0.6015, 0.2147, 0.4774], ["O", 0.983, 0.9248, 0.1319], ["O", 0.3644, 0.9333, 0.9472], ["O", 0.5496, 0.7139, 0.078], ["O", 0.5465, 0.9225, 0.1088], ["Ta", 0.8295, 0.179, 0.7007], ["O", 0.8154, 0.2737, 0.5621], ["O", 0.4336, 0.1151, 0.6448], ["O", 0.7123, 0.4213, 0.3859], ["O", 0.1072, 0.0781, 0.5295], ["O", 0.867, 0.4366, 0.035], ["O", 0.8102, 0.3191, 0.7983], ["O", 0.6684, 0.9229, 0.2836], ["Ta", 0.1831, 0.6457, 0.0051], ["Ta", 0.4531, 0.1217, 0.465], ["Pr", 0.7614, 0.9574, 0.4658], ["O", 0.0448, 0.5957, 0.4744], ["O", 0.0392, 0.4892, 0.7452], ["O", 0.4696, 0.4817, 0.4495], ["Ta", 0.5088, 0.8442, 0.9603], ["O", 0.5413, 0.4808, 0.977], ["Ta", 0.4842, 0.5539, 0.1151], ["Ta", 0.2202, 0.9198, 0.8762], ["O", 0.4283, 0.3952, 0.143], ["O", 0.5857, 0.6627, 0.7002], ["O", 0.2044, 0.2867, 0.789], ["O", 0.618, 0.8937, 0.8601], ["O", 0.5254, 0.1607, 0.0858], ["O", 0.6867, 0.6863, 0.2857], ["O", 0.6914, 0.858, 0.6425], ["Ta", 0.5147, 0.317, 0.024], ["Ta", 0.0883, 0.1578, 0.8218], ["O", 0.0809, 0.492, 0.0149], ["O", 0.3994, 0.2935, 0.9204], ["O", 0.6114, 0.4884, 0.2015], ["Pr", 0.9899, 0.4019, 0.5663], ["O", 0.6864, 0.2871, 0.9988], ["O", 0.4982, 0.095, 0.3101], ["O", 0.0082, 0.2173, 0.6903], ["O", 0.2371, 0.5338, 0.871], ["Ta", 0.9087, 0.0208, 0.0178], ["O", 0.1678, 0.8332, 0.536], ["O", 0.3172, 0.6099, 0.0867], ["O", 0.8359, 0.5551, 0.534], ["O", 0.8225, 0.7649, 0.486], ["O", 0.9043, 0.5494, 0.2557], ["O", 0.0898, 0.0338, 0.9507], ["O", 0.3613, 0.5774, 0.6616], ["Ta", 0.4297, 0.7159, 0.7114], ["O", 0.4716, 0.6482, 0.2737], ["O", 0.5694, 0.001, 0.5282], ["Ta", 0.59, 0.5523, 0.3626], ["O", 0.9053, 0.179, 0.072], ["Ta", 0.0246, 0.1306, 0.4001], ["O", 0.388, 0.7609, 0.5416], ["O", 0.8937, 0.031, 0.6187], ["O", 0.4455, 0.8566, 0.3291], ["O", 0.4544, 0.8839, 0.7068], ["O", 0.3287, 0.0156, 0.4654], ["Ta", 0.6213, 0.0678, 0.1845], ["Ta", 0.7255, 0.6918, 0.6122], ["Ta", 0.0569, 0.8857, 0.2765], ["Ta", 0.8426, 0.2936, 0.9617], ["O", 0.9029, 0.1271, 0.8617], ["Ta", 0.7304, 0.261, 0.4068], ["O", 0.866, 0.678, 0.9952], ["O", 0.189, 0.8108, 0.9951], ["O", 0.8578, 0.1322, 0.3914], ["O", 0.2093, 0.8284, 0.3059], ["O", 0.4155, 0.3353, 0.6958], ["Ta", 0.9386, 0.5675, 0.0951], ["O", 0.1032, 0.9886, 0.7436], ["Ta", 0.0432, 0.9372, 0.6021], ["O", 0.6281, 0.6437, 0.4897]]}, "run_times": ["r²SCAN and HSE06 on the channel's crystal in our DFT code (4 atoms): 11 s on 16 vCPUs (Intel Xeon).", "melt, quench and vibrations of the glass with PET-MAD, 6 runs (102 atoms): 1,433 to 1,548 s each on 4 vCPUs (AMD EPYC).", "r²SCAN relaxation of the glass in our DFT code, 6 runs (102 atoms): 159 to 474 s each on 16 vCPUs (AMD EPYC, Intel Xeon).", "levels of the glass in our DFT code, once with HSE06 and twice with dielectric-dependent PBE0, 6 runs (102 atoms): 271 to 498 s each on 16 vCPUs (AMD EPYC).", "melt and quench of the insulator on the channel with PET-MAD, 10 runs (279 atoms): 609 to 1,985 s each on 16 vCPUs (AMD EPYC, Intel Xeon).", "r²SCAN relaxation of the stack in our DFT code, 10 runs (369 atoms): 540 to 1,091 s each on 16 vCPUs (AMD EPYC, Intel Xeon)."]}